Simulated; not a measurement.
{"formula": "CaInUCl6", "space_group": "P-31c", "property": "electric field gradients and quadrupole couplings", "method": {"name": "r²SCAN+U (U = 1 eV on uranium)", "program": "dft", "known_error": "In our tests on 74 crystals, none a known magnet or with a U, 83 quadrupole couplings lay typically 10% from the measured ones, but small ones can be far off, and in four salts with nearly degenerate d orbitals Fe's Mössbauer splittings were mostly 1.6 to 3 times too large."}, "notes": ["The gradients are for atoms at rest. Vzz is the tensor's principal value of largest size. A coupling is the size of eQVzz/h, for the isotope's tabulated quadrupole moment Q (Stone, IAEA, INDC(NDS)-0833, 2021).", "Spin–orbit coupling is left out, which can move the gradients at and beside In and U. In our tests it moved some heavy elements' by next to nothing, and Bi's in Bi₂Se₃ by over half.", "The gradients are those of the magnetic state, whose order, uneven filling of the orbitals or slight distortion can give a site a gradient or an asymmetry that the structure's symmetry forbids. Where it makes a site's atoms differ, the largest is given. An NQR line leaves out the hyperfine field of that order, which would split it.", "The remaining notes are on the crystal's structure and ground state.", "The ground state's moments on uranium are the spins alone, without the orbital moments that spin–orbit coupling brings. The real moments on uranium, and their order, may be quite different, or they may vanish.", "In our tests on UO₂, CeO₂ and CeF₃, the gap in r²SCAN+U was about 1 to 3 eV too narrow (against the measured gaps in Chen and Kaltsoyannis, J. Phys. Chem. C 126, 11426, 2022; Lukens et al., Chemical Science, 2023; and Itoh et al., Journal of Luminescence, 2009).", "With spin–orbit coupling a gap in r²SCAN+U is usually too narrow, so it needn't be nearer the real one than the gap without.", "r²SCAN+U can choose the wrong magnetic order, or give one to a crystal that really has none."], "caution": "The crystal's structure or ground state is in some doubt; see the notes after the results.", "structure": {"cell": {"a": 7.248, "c": 13.23}, "sites": [["Ca", "2c", "1/3", "2/3", 0.25], ["In", "2b", 0, 0, 0], ["U", "2d", "2/3", "1/3", 0.25], ["Cl", "12i", 0.0037, 0.3706, 0.1344]], "relaxed_in": "r²SCAN+U (U = 1 eV on uranium)", "starting_structure": "a calculated one from the Alexandria database"}, "values": {"sites": {"Ca": {"Vzz_1e21_V_per_m2": 0.3, "asymmetry": 0.0, "isotope": "43Ca", "quadrupole_coupling_size_MHz": 0.293, "highest_NQR_line_MHz": 0.063}, "In": {"Vzz_1e21_V_per_m2": 0.21, "asymmetry": 0.0, "isotope": "115In", "quadrupole_coupling_size_MHz": 3.94, "highest_NQR_line_MHz": 0.657}, "U": {"Vzz_1e21_V_per_m2": null}, "Cl": {"Vzz_1e21_V_per_m2": -3.59, "asymmetry": 0.34, "Vzz_axis": "at 80° to its shortest bond (to Ca)", "isotope": "35Cl", "quadrupole_coupling_size_MHz": 7.1, "highest_NQR_line_MHz": 3.62}}}, "ground_state": {"method": "r²SCAN+U", "program": "dft", "energy_above_hull_meV_per_atom": 45, "magnetic_order": "ferromagnetic", "kind_of_order_is_decided_in_this_method": false}, "notes_on_the_results": {"notes": ["In 10²¹ V/m², Vzz comes out as +6.59 (asymmetry 0.00) at U. That isn't given as a value, since the f shell may be partly filled, and this calculation can't be relied on for which of its orbitals are filled.", "By Löwdin's projections, Cl's p orbital along the axis of Vzz holds 1.88 electrons, and the two across it 1.79 each on average. These counts move charge from anions to cations, so they compare only between sites with like neighbours, and to about 0.03 electron. In our tests an imbalance of under 0.2 electron followed the gradient poorly.", "The remaining notes are on the crystal's structure and ground state.", "The magnetic order is undecided, since the lowest states are too close to rank with confidence. The spins lie 7.2 Å or more apart and hardly couple, so they would be paramagnetic at all but the lowest temperatures.", "The gap depends on the order: in r²SCAN+U and on the same k-points, another state, with opposed spins and no net moment, has a gap that is 0.07 eV wider.", "The electrons with a U may settle in several states, and this is the lowest that a search found in this cell."]}, "run_times": {"this_property": ["r²SCAN+U single point with electric field gradients (18 atoms, 75 k-points, spin-polarised): 41 s on 16 vCPUs (Intel Xeon).", "r²SCAN+U single point (18 atoms, 75 k-points, spin-polarised): 27 s on 16 vCPUs (Intel Xeon).", "Together these used 18 vCPU-minutes."]}}